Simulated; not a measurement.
{"formula": "NaBaP3O9", "space_group": "P2_12_12_1", "property": "relaxed structure and ground state", "method": {"name": "r²SCAN0", "program": "dft", "in_general": "The crystal is relaxed with density functional theory in a plane-wave PAW code, using r²SCAN0, a hybrid of r²SCAN with a quarter of exact exchange, with spin. DFT starts from a learned potential's guess (PET-MAD or PET-OMat) where that lies near the starting structure, and from the starting structure too where the guess goes far. A few collinear magnetic orders are tried wherever a moment survives, and the relaxation keeps the starting symmetry unless such an order lowers it. All this is at 0 K, for perfectly ordered crystals, without zero-point energy, spin–orbit coupling, a Hubbard U or long-range dispersion forces. Here r²SCAN relaxes each crystal first and searches its magnetic orders. r²SCAN0 then relaxes it again on a coarser k-mesh, and its energy is corrected to the usual mesh by the change that r²SCAN shows between the two. In HSE06, where we tested it, that leaves an error of about 2 meV per atom in an insulator, and up to 20 in a metal. Where both functionals give a crystal no moments and a gap of over 0.15 eV, and r²SCAN shows that the coarser mesh displaces its structure, that is corrected in the same way."}, "structure": {"cell": {"a": 5.764, "b": 11.042, "c": 12.27}, "sites": [["Na", "4a", 0.1007, 0.0252, 0.3646], ["Ba", "4a", 0.0964, 0.3926, 0.4179], ["P", "4a", 0.0889, 0.2992, 0.6854], ["P", "4a", 0.1023, 0.6508, 0.6444], ["P", "4a", 0.1142, 0.9115, 0.6293], ["O", "4a", 0.0106, 0.0613, 0.9269], ["O", "4a", 0.0199, 0.9972, 0.548], ["O", "4a", 0.0814, 0.1806, 0.759], ["O", "4a", 0.0793, 0.4016, 0.7764], ["O", "4a", 0.1085, 0.7779, 0.5818], ["O", "4a", 0.1218, 0.8036, 0.8846], ["O", "4a", 0.1599, 0.061, 0.1803], ["O", "4a", 0.1705, 0.3756, 0.1946], ["O", "4a", 0.1866, 0.6938, 0.1275]], "relaxed_in": "r²SCAN0", "starting_structure": "a measured one from the Crystallography Open Database", "before_relaxation": {"space_group": "P2_12_12_1", "cell": {"a": 5.785, "b": 11.055, "c": 12.278}, "sites": [["Na", "4a", 0.1016, 0.0236, 0.3643], ["Ba", "4a", 0.0985, 0.392, 0.4193], ["P", "4a", 0.0905, 0.2992, 0.6863], ["P", "4a", 0.1043, 0.6526, 0.6424], ["P", "4a", 0.1152, 0.9134, 0.629], ["O", "4a", 0.0069, 0.0623, 0.9303], ["O", "4a", 0.0216, 0.9992, 0.5478], ["O", "4a", 0.0799, 0.1804, 0.7622], ["O", "4a", 0.085, 0.4043, 0.7769], ["O", "4a", 0.1114, 0.7794, 0.5791], ["O", "4a", 0.1168, 0.8027, 0.8846], ["O", "4a", 0.1548, 0.0595, 0.1807], ["O", "4a", 0.1622, 0.3703, 0.1937], ["O", "4a", 0.18, 0.6929, 0.1306]]}}, "values": {"volume_Å3_per_atom": 13.95, "density_g_per_cm3": 3.38, "formation_energy_eV_per_atom": -2.686, "band_gap_eV": 8.73, "least_direct_gap_eV": 8.73, "magnetic_order": "none"}, "measured": ["Measured at an unlisted temperature: a = 5.785 Å, b = 11.055 Å and c = 12.278 Å (Martin and Mitschler, Acta Crystallographica B 28, 2348, 1972; COD 2107409). The relaxed volume is 0.6% smaller. In the measured cell, the relaxed fractional coordinates put every atom within 0.08 Å of its measured place."], "notes_on_the_results": {"notes": ["Relaxed NaBaP₃O₉: space group P2_12_12_1, 56 atoms in the primitive cell, 13.95 Å³ per atom, 3.38 g/cm³", "Neighbours: Na has 6 O at 2.32 to 2.55 Å [NaO₆ octahedron, uneven bonds, angles 72 to 114°; 1 more O at 3.19 Å]. Ba has 8 O at 2.66 to 3.01 Å [1 more O at 3.42 Å]. P1, P2 and P3 have 4 O at 1.47 to 1.62 Å. O1, O2, O7 and O8 have 1 P at 1.47 to 1.48 Å, 1 Na at 2.32 to 2.55 Å and 1 Ba at 2.66 to 2.78 Å. O3, O4 and O5 have 2 P at 1.59 to 1.62 Å (125 to 130° apart). O6 and O9 have 1 P at 1.48 to 1.49 Å, 1 Na at 2.49 Å and 2 Ba at 2.74 to 3.01 Å. The shortest Na–Ba distance is 3.93 Å.", "Formation energy: −2.686 eV per atom, from bcc Na (space group Im-3m), bcc Ba (space group Im-3m), black P (space group Cmce; measured enthalpies usually start from red P or else from white P, which lies higher) and O₂ molecules.", "Magnetism: no moments.", "r²SCAN had relaxed the crystal to 14.08 Å³ per atom.", "Band gap (r²SCAN0): 8.73 eV, direct, at Γ. The valence bands are as high at a point near k = (0.38, 0.17, 0.06), to within 0.01 eV. On this structure r²SCAN's gap is 6.44 eV, and direct. Here k is in the reciprocal axes of the conventional cell."]}, "run_times": {"this_calculation": ["The learned potential PET-MAD, first guess at the structure, which DFT may not use (56 atoms): 19 s on 4 vCPUs (AMD EPYC).", "r²SCAN single point, 3 runs (56 atoms): from 25 s (12 k-points, spin-polarised) to 26 s (60 k-points) on 16 vCPUs (AMD EPYC), summing to 77 s.", "r²SCAN single point (56 atoms, 4 k-points): 17 s on 4 vCPUs (Intel Xeon).", "r²SCAN relaxation (56 atoms, 12 k-points, 7 steps): 28 s on 16 vCPUs (AMD EPYC).", "r²SCAN0 relaxation (56 atoms, 4 k-points, 9 steps): 2.7 min on 16 vCPUs (Intel Xeon).", "r²SCAN single point with band energies, 2 runs (56 atoms, 12 k-points): 30 s (bands at 22 k-points) and 1.7 min (bands at 51 k-points) on 16 vCPUs (AMD EPYC).", "r²SCAN0 single point with band energies (56 atoms, 8 k-points, bands at 1 k-point): 99 s on 32 vCPUs (Intel Xeon).", "Together these used 2.7 vCPU-hours."]}}